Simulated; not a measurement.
{"film": "amorphous In–Ga–Zn oxide (In:Ga:Zn = 1:3:2)", "defect": "one added O", "series": "Added O atoms in amorphous In–Ga–Zn oxide (In:Ga:Zn = 1:3:2), from site to site", "method": "Plane-wave PAW DFT in our DFT code, at the one k-point (¼, ¼, ¼) and at the film's own fixed lattice. r²SCAN found the structures, with the middle of a smooth cutoff at 330 eV in the searches and then at 540 eV. HSE06, DD-PBE0 and HISS are single points at those structures, at 510 eV. DD-PBE0 has 1/ε∞ = 0.294 of exact exchange, by the film's calculated ε∞, and HISS is a double range-separated hybrid. An even number of electrons was relaxed without spin, and then tested for a lower magnetic state in r²SCAN, but in the hybrids only at a peroxide's saddles with a narrow gap. \"HSE06, relaxed\" is no single point, but has each structure converged again in HSE06. At each charge DFT relaxed starting structures about the site. Where a first round of those gave a form of the wanted sort, with an even number of electrons, a learned potential proposed more. The lowest form of that sort was taken, which needn't be the lowest in the cell. Where hops were searched, it then settled, step by step, into any lower minimum that it reaches with its charge kept, either over less than 0.2 eV or, if that minimum is no hop away, by a way no higher than its lowest hop. The film wasn't annealed about it. At −2 the added O is an oxide ion like the rest, and is taken to be the one that is left over when all O are matched to the perfect film's sites by the least movement. At 0 two O are bonded, as a peroxide. The first starts lay within about 3.5 Å of the chosen O, and were followed wherever they relaxed to. The charge −1, which has one hole within 4.2 Å of the added O, was searched from their forms. A single hole counts as trapped if two atoms have at least 0.45 of its spin in r²SCAN, by Hirshfeld's moments. r²SCAN tends to spread a hole, and to distort the film too little about it. It may find none where a hybrid would, and the hybrids' single points may bind one too weakly. That, or a missed form, would make the correlation energy U too low. So a hole was also relaxed in HSE06 directly, with the metals pushed back from one O near the defect, and the spin set there. It began from r²SCAN's lowest minimum, or from the form with no hole, and r²SCAN's starts may include its result. In \"HSE06, relaxed\", levels and comparisons between sites take the lower of the two forms, unless that hole went over 4.2 Å away. Where it's over 0.1 eV the lower, those comparisons leave out the other methods' values that involve this charge, as a film's means always do. They leave out those values in every method where HSE06's hole didn't stay at the defect, and r²SCAN's lies over 0.2 eV above one that spread or went elsewhere. A formation energy has the Fermi level at the same method's conduction edge, counts O from ½O₂ at rest, and has Kumagai and Oba's correction for a charge's images. A level (q/q′) is the Fermi level at which those charges' lowest forms tie. Unless they say otherwise, levels are counted from the same method's conduction edge in the perfect cell, with its atoms at rest, so a positive one is in the band. The valence edge is that cell's highest filled level, and a level under it means that the holes would rather be in the band. Two charges' forms may lie at different places, and what is calculated from both then includes the energy of that move. The edges are from a 2×2×2 mesh through Γ. Electrons that spread over more than a quarter of the atoms are the band's, and give no value. Atoms' charges and spins, lengths and harmonic wavenumbers are r²SCAN's, the last with all but the defect's own atoms held. A free energy adds the ideal gases, those atoms' modes and an O₂'s spin states, less the chosen O's three modes for each O of the film that those atoms include or replace, and no other change in the film's vibrations or edges. To see whether the glass itself had relaxed, each of r²SCAN's forms was undone and relaxed, which can miss a gain. A form one hop away wasn't, and may include one. It's the end of a hop that was recorded, and others may end lower. In, Ga and Zn count as bonded to O, F or N within 2.65, 2.35 and 2.5 Å, and to Cl within 0.35 more. Two anions are bonded within 2.1 Å, or 2.3 with Cl. A metal's count of O leaves out an added O₂. Its bond to O is broken or made if it passes that length by 0.15 Å on both sides. Coordinates are in Å from the middle of the defect's anions, or from the O that has most of a lone hole, as are a form's distances to the chosen site and to other forms. The film's change leaves out any atom that is added or taken out, with its bonds.", "film's_making": "The film is modelled by 8 cubic, periodic and stoichiometric cells of 168 atoms, with no surface and no hydrogen of their own. A learned potential cooled each from a melt, at 10 K/ps from 1,900 to 700 K, at no pressure. r²SCAN relaxed the cells to zero pressure, though a cube keeps a shear stress of about 1 GPa, and aged them: it put a vacancy (neutral, and +2) or a proton at each O, or a hydride beside each metal atom, relaxed, undid that and relaxed again, and kept any form that was over 0.04 eV lower with no O–O or metal–metal bond. A wider search can still find lower ones. A sputtered or ALD film isn't made so, and its structure may differ.", "known_errors": "At 30 sites of ten such defects in three compositions, r²SCAN's search was repeated with up to twice the starts and other random shakes. Of their 55 forms, 51 kept their energy within 0.05 eV. The other four differed by 0.3 to 0.5 eV (20 to 35% of r²SCAN's mean gap), two each way, so a search can miss a lower form. In cells four times as large, relaxed again in r²SCAN at the lower cutoff and with no new search, 55 formation energies moved by 0.13 eV, and 39 levels by 0.12 (root mean squares; both about 9% of that gap). Those of charged added O, of two holes and of two trapped electrons moved by up to 0.5. At the same structures, 16 r²SCAN levels differed in VASP by 0.04 eV, and 47 formation energies by 0.08 (root mean squares; 3 and 6% of that gap). From each method's conduction edge, 27 two-electron levels of added O, and of N, F or Cl in an O's place, lay on average 0.60 eV higher in r²SCAN than in the RPA with G₀W₀'s edge, and 0.42 higher in HSE06 (20 and 14% of G₀W₀'s gap). DD-PBE0's and HISS's differed from the RPA's by 2 and 4% of it (root mean squares).", "lab_check": "No energy or level of this defect in an amorphous film was compared with a measurement, so those and their trends with composition are unchecked. We found no sound measured energy of a peroxide of In, Ga or Zn. In crystals, the enthalpies of making Li₂O₂, SrO₂ and BaO₂ from their metals' oxides and O₂ were compared with measured ones, at 298 K and with r²SCAN's harmonic modes. HSE06's were too high by 0.29 eV for each added O (a root mean square; 49% of their size), which misses our bar of 0.2 eV, DD-PBE0's by 49%, HISS's by 41% and r²SCAN's by 27%. HSE06's changes between metals were off by 17% of the measured changes, within our bar of 50%. HSE06's gap of amorphous InGaZnO₄ is 21% under measured ones, and DD-PBE0's and HISS's are 8 to 9% over.", "cell": {"atoms": "In12 Ga36 Zn24 O96", "side_Å": 12.89, "film's_density_g/cm³": 5.48}, "site": "cell 5, site 123, an O that was chosen at random, apart from its cell's others", "cell's_gap_eV": {"r²SCAN": 1.63, "HSE06": 2.81, "DD-PBE0": 3.96, "HISS": 3.77, "HSE06, relaxed": 2.85}, "calculated_static_permittivity_in_the_correction": 11.3, "charges": [{"charge": "0", "starting_structures": "57", "it_is": "a peroxide ion", "bonds": ["O–O at 1.474 Å"], "its_anions": [{"atom": "O", "its_metals_(and_how_many_O_each_has)": "Ga at 1.88 Å (4 O), Zn at 2.05 Å (4 O)", "Bader_charge_e": -0.7}, {"atom": "O", "its_metals_(and_how_many_O_each_has)": "Zn at 2.13 Å (5 O), In at 2.21 Å (5 O)", "Bader_charge_e": -0.7}], "from_the_chosen_site_Å": 3.37, "film's_change": {"furthest_move": "Ga by 1.06 Å", "move_over_0.5_Å": "1 Ga, 2 O, 1 In and 1 Zn", "bonds_broken": "3 In–O, 1 Ga–O and 1 Zn–O", "bonds_made": "1 In–O and 1 Ga–O"}, "atoms_within_3.5_Å_xyz": "O -0.70 -0.22 -0.02; O 0.70 0.22 0.02; Ga -0.89 -1.26 1.54; Zn 0.44 2.32 -0.19; Zn -1.34 -0.82 -1.87; In 1.97 -0.69 -1.54; Ga 2.19 -0.68 1.69; O 0.83 -1.93 1.95; O -0.43 2.18 -1.93; O 0.35 -1.27 -2.66; O -0.48 2.57 1.51; O -1.05 -0.08 2.93; Ga 0.11 1.35 2.80; O 3.18 -0.34 0.16; O 1.87 0.93 2.57; O -2.03 -2.41 -1.09; O -3.26 -0.63 0.78", "its_own_atoms'_wavenumbers_cm⁻¹": [895, 578, 386, 339, 303, 246], "formation_energy_eV": {"r²SCAN": 0.66, "HSE06": 0.86, "DD-PBE0": 0.88, "HISS": 0.93, "HSE06, relaxed": 0.84}, "to_add_for_a_free_energy_eV": {"against": "0.2 bar of O₂"}}, {"charge": "−1", "starting_structures": "18, of which 14 spread the hole over many atoms", "its_anions": [{"atom": "O", "its_metals_(and_how_many_O_each_has)": "Ga at 1.88 Å (5 O), In at 2.10 Å (6 O), In at 2.17 Å (6 O)", "Bader_charge_e": -1.07, "spin": 0.41}], "atoms_with_at_least_0.1_of_the_hole's_spin": [{"atom": "O", "its_metals_(and_how_many_O_each_has)": "Ga at 1.89 Å (5 O), Ga at 1.98 Å (5 O), In at 2.33 Å (6 O)", "Bader_charge_e": -1.0, "spin": 0.51, "is_the_defect's_own_atom": false}, {"atom": "O", "its_metals_(and_how_many_O_each_has)": "Ga at 1.88 Å (5 O), In at 2.10 Å (6 O), In at 2.17 Å (6 O)", "Bader_charge_e": -1.07, "spin": 0.41, "from_the_first_Å": 2.21, "is_the_defect's_own_atom": true}], "from_the_chosen_site_Å": 6.2, "film's_change": {"furthest_move": "O by 0.93 Å", "move_over_0.5_Å": "2 O and 1 Zn", "bonds_broken": "2 In–O and 1 Zn–O", "bonds_made": "1 Ga–O and 1 Zn–O"}, "atoms_within_3.5_Å_xyz": "O 0.00 0.00 0.00; Ga -0.70 -0.83 -1.53; In 0.68 1.99 -0.08; In -1.42 -0.02 1.65; O -2.13 0.14 -0.56; O 1.03 -1.38 -1.96; O 2.52 0.77 0.25; O -0.49 1.86 1.86; O 0.97 -1.30 2.37; Ga 2.38 -0.60 1.50; O -1.59 -2.08 1.22; Zn 2.47 -0.05 -1.63; O -0.94 0.45 -2.94; O -1.00 2.83 -1.03; O 1.64 1.81 -2.09; Ga -2.28 1.64 -1.71; O -1.82 -2.32 -1.67", "formation_energy_eV": {"r²SCAN": 0.08, "HSE06": 0.22, "DD-PBE0": -0.27, "HISS": -0.18, "HSE06, relaxed": 0.2}, "of_which_the_images'_correction_in_r²SCAN_eV": 0.09, "the_hole_as_it_relaxed_in_HSE06_directly,_with_that_method's_lengths_and_spins": {"its_anions": [{"atom": "O", "its_metals_(and_how_many_O_each_has)": "Ga at 1.87 Å (5 O), In at 2.09 Å (6 O), In at 2.16 Å (6 O)", "spin": 0.4}], "atoms_with_at_least_0.1_of_the_hole's_spin": [{"atom": "O", "its_metals_(and_how_many_O_each_has)": "Ga at 1.89 Å (5 O), Ga at 1.99 Å (5 O), In at 2.34 Å (6 O)", "spin": 0.56, "is_the_defect's_own_atom": false}, {"atom": "O", "its_metals_(and_how_many_O_each_has)": "Ga at 1.87 Å (5 O), In at 2.09 Å (6 O), In at 2.16 Å (6 O)", "spin": 0.4, "from_the_first_Å": 2.17, "is_the_defect's_own_atom": true}], "from_the_chosen_site_Å": 6.16, "from_the_other_charges'_forms_Å": {"0": 5.0, "−2": 1.7}, "film's_change": {"furthest_move": "O by 0.95 Å", "move_over_0.5_Å": "2 O and 1 Zn", "bonds_broken": "2 In–O and 1 Zn–O", "bonds_made": "1 Ga–O and 1 Zn–O"}, "formation_energy_eV": {"HSE06, relaxed": 0.2}}}, {"charge": "−2", "starting_structures": "39", "it_is": "an oxide ion", "its_anions": [{"atom": "O", "its_metals_(and_how_many_O_each_has)": "Ga at 1.94 Å (4 O), Ga at 1.98 Å (5 O), Ga at 2.02 Å (5 O), In at 2.26 Å (6 O)", "Bader_charge_e": -1.32}], "from_the_chosen_site_Å": 6.75, "film's_change": {"furthest_move": "O by 1.37 Å", "move_over_0.5_Å": "4 O, 1 Ga and 2 Zn", "bonds_broken": "1 In–O, 3 Ga–O and 3 Zn–O", "bonds_made": "1 In–O and 3 Zn–O"}, "atoms_within_3.5_Å_xyz": "O 0.00 0.00 0.00; Ga -0.83 -0.06 -1.76; Ga 1.77 0.64 0.59; Ga -0.57 -1.77 0.79; In -1.81 1.13 0.76; O -2.29 -0.92 0.21; O 0.16 -2.42 -0.85; O 0.96 0.93 2.24; O -1.56 1.62 -1.42; O 1.89 1.98 -0.76; O 2.73 -0.73 -0.35; O 0.57 -0.12 -2.91; O 0.91 -2.16 1.86; Ga 2.02 -2.31 -0.92; O -1.80 0.23 2.68; O -0.84 3.02 0.90; In 0.13 3.19 -1.10", "its_own_atoms'_wavenumbers_cm⁻¹": [588, 461, 426], "formation_energy_eV": {"r²SCAN": -1.17, "HSE06": -1.31, "DD-PBE0": -2.3, "HISS": -2.25, "HSE06, relaxed": -1.36}, "of_which_the_images'_correction_in_r²SCAN_eV": 0.42, "to_add_for_a_free_energy_eV": {"against": "0.2 bar of O₂"}}], "between_the_charges'_forms_in_r²SCAN_Å": {"0 and −1": 5.0, "0 and −2": 5.7, "−1 and −2": 1.6}, "levels_from_the_conduction_edge_eV": {"(0/−2)": {"r²SCAN": -0.91, "HSE06": -1.08, "DD-PBE0": -1.59, "HISS": -1.59, "HSE06, relaxed": -1.1}, "(0/−1)": {"r²SCAN": -0.58, "HSE06": -0.64, "DD-PBE0": -1.15, "HISS": -1.11, "HSE06, relaxed": -0.64}, "(−1/−2)": {"r²SCAN": -1.24, "HSE06": -1.53, "DD-PBE0": -2.03, "HISS": -2.07, "HSE06, relaxed": -1.56}}, "those_levels_over_the_valence_edge_eV": {"(0/−2)": {"r²SCAN": 0.72, "HSE06": 1.73, "DD-PBE0": 2.37, "HISS": 2.18, "HSE06, relaxed": 1.75}, "(0/−1)": {"r²SCAN": 1.05, "HSE06": 2.18, "DD-PBE0": 2.81, "HISS": 2.66, "HSE06, relaxed": 2.21}, "(−1/−2)": {"r²SCAN": 0.39, "HSE06": 1.28, "DD-PBE0": 1.93, "HISS": 1.7, "HSE06, relaxed": 1.29}}, "correlation_energy_U,_the_second_electron's_level_less_the_first's_eV": {"r²SCAN": -0.66, "HSE06": -0.89, "DD-PBE0": -0.88, "HISS": -0.96, "HSE06, relaxed": -0.92}, "stablest_of_these_charges_at_the_conduction_edge,_before_any_hop": {"r²SCAN": "−2", "HSE06": "−2", "DD-PBE0": "−2", "HISS": "−2", "HSE06, relaxed": "−2"}, "those_methods_agree_on_it": true, "notes": ["At charge −2, this is the form into which it settled while its hops were searched, 0.11 eV under the first search's lowest in r²SCAN.", "At charge 0, this is the form into which it settled while its hops were searched, 0.03 eV under the first search's lowest in r²SCAN.", "At charge 0, the film doesn't go back once the defect is undone, but in r²SCAN stays 0.15 eV over where it began.", "At charge −2, the film doesn't go back once the defect is undone, but in r²SCAN stays 0.10 eV over where it began."], "note_on_the_runs": "A run of rough relaxations has up to four, with the time of all and the steps of the longest.", "run_times": ["rough r²SCAN relaxations of a search, in our DFT code, 54 runs (168 to 169 atoms): 106 to 3,046 s each on 4 vCPUs (AMD EPYC, AMD EPYC 9755, Intel Xeon).", "relaxations with a learned potential, and not DFT, 2 runs (169 atoms): 5 to 7 s each on one shared H100.", "r²SCAN relaxation and single point, in our DFT code, 14 runs (168 to 169 atoms): 158 to 894 s each on 8 vCPUs (AMD EPYC, AMD EPYC 9755, Intel Xeon).", "single points in HSE06, DD-PBE0, HISS, with the search for lower states, in our DFT code, 7 runs (169 atoms): 39 to 134 s each on one H100.", "HSE06 relaxation and single point, in our DFT code, 10 runs (169 atoms): 21 to 78 s each on one H100.", "r²SCAN force constants by finite differences, in our DFT code, 5 runs (168 to 169 atoms): 228 to 918 s each on 8 vCPUs (AMD EPYC, Intel Xeon).", "the molecule O₂ in each method, in our DFT code (2 atoms): 68 s on one H200.", "rough r²SCAN relaxations of a search, in our DFT code (168 atoms): 69 s on 8 vCPUs (AMD EPYC).", "single points in HSE06, DD-PBE0, HISS, with the search for lower states, in our DFT code (168 atoms): 50 s on one H200.", "HSE06 relaxation and single point, in our DFT code (168 atoms): 25 s on one H200.", "single points in r²SCAN, HSE06, DD-PBE0, HISS, with the search for lower states, in our DFT code (168 atoms): 118 s on one H200.", "single points in HSE06, with the search for lower states, in our DFT code (168 atoms): 45 s on one H100."]}